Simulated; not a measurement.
{"formula": "BaMgAu2", "space_group": "R-3m", "property": "orbital make-up of the electronic states", "method": {"name": "r²SCAN, with Löwdin's projections of the states", "program": "our DFT code", "known_error": "In our tests on 61 crystals, our DFT code and VASP agreed within 0.05 eV on a centre and 1 point on a share nine times in ten, but another choice of orbitals often changes a share by 10 to 60% of itself, and typically moves a centre by 0.1 eV, or by 0.3 for an early metal's d and 0.7 for a metal's p."}, "notes": ["Our DFT code projects the states on free atoms' orbitals, made orthogonal by Löwdin's method, and our own script averages over energy, so counts and shares are approximate.", "A shell's centre is the mean energy of the middle 80% of its filled states, over all its element's atoms, and its marks are the means around their 10% and 90% points. Its count includes its share of the bonds, so a formally empty shell has one too.", "Energies are from the Fermi level, and states are counted down to −12 eV, or −17 for Ba 5p. A shell may have gaps between its marks, so its centre is a mean and needn't be a level. Weight in a distant band can pull a mark far out, and the centre too.", "Densities of states are of both spins, and are converged to about 5%, except beside narrow peaks and in dips. Those at the Fermi level are averaged over about 0.1 eV, so beside a steep edge they take in its tail.", "The empty d shell of Ba is projected on for the shares, and not for the counts.", "The d shell of Ba is wide enough to take in part of the neighbours' states, so its weight at the Fermi level can be too high.", "These states are calculated without spin–orbit coupling, which would split Au 5d and Ba 5p."], "caution": "Some of these results are doubtful; see the notes after them.", "structure": {"cell": {"a": 4.718, "c": 16.782}, "sites": [["Ba", "3a", 0, 0, 0], ["Mg", "3b", 0, 0, 0.5], ["Au", "6c", 0, 0, 0.2023]], "relaxed_in": "r²SCAN", "starting_structure": "a calculated one from the Alexandria database"}, "values": {"filled_shells": {"Ba 5p": {"electrons_per_atom": 6.0, "centre_eV": -14.13, "lower_mark_eV": -14.2, "upper_mark_eV": -14.0}, "Au 5d": {"electrons_per_atom": 9.8, "centre_eV": -4.82, "lower_mark_eV": -5.8, "upper_mark_eV": -3.9}}, "states_at_the_fermi_level_per_eV_per_atom": 0.5, "mean_states_per_eV_per_atom_in_ranges_from_the_fermi_level": {"−1.5 to 0 eV": 0.3, "−0.3 to 0 eV": 0.38, "0 to 0.3 eV": 0.57, "0 to 1.5 eV": 0.67}, "shares_at_the_fermi_level_percent": {"Ba 5d": 37, "Au 5d": 4, "the rest": 59}, "states_at_the_fermi_level_per_eV_per_atom_of_its_element": {"Ba 5d": 0.74, "Au 5d": 0.04}}, "ground_state": {"method": "r²SCAN", "program": "our DFT code", "energy_above_hull_meV_per_atom": 18, "magnetic_order": "none"}, "notes_on_the_results": {"notes": ["Within 1.5 eV of the Fermi level the density of states, per eV and atom and averaged over about 0.1 eV, is highest (1.14) at +0.85 eV. It stays above half of that from +0.63 to +1.33 eV. Within 1.5 eV of the Fermi level it is lowest (0.19) at the lower end of that range.", "The rest of the states lies in shells that aren't named, such as most elements' outer s, or in no orbital, as between the atoms. At the Fermi level it is so large that the named shells are a poor description. Most metals' empty p shells aren't projected on, so their neighbours' counts and shares take in part of that weight.", "The remaining notes are on the crystal's structure and ground state.", "The crystal lies 18 meV per atom above another structure of this formula, one built by analogy with a form of BaAu₂Cd, in space group Pnma."]}, "run_times": {"this_property": ["Our DFT code, r²SCAN single point with density of states, 2 runs (4 atoms, 9×9×9 k-mesh, 17×17×17 k-mesh for the density of states): 12 to 14 s each on 16 vCPUs (AMD EPYC).", "Of these, the runs added for the analysis of the shells (methods run: r²SCAN) used 3.2 vCPU-minutes.", "Of these, the runs added for the analysis of the Fermi level (methods run: r²SCAN) used 3.7 vCPU-minutes.", "A calculation may also rest on runs that weren't added for it."]}}